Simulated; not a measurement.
{"material": "amorphous Si₀.₉La₀.₁O₁.₄₂N₀.₃₅ on GaAs", "family": "amorphous insulators on silicon, germanium and other cubic channels", "design": {"channel": "GaAs", "host": "Si", "guest": "La", "share": 0.1, "nitrogen": 0.2}, "what": "one cell of amorphous Si₀.₉La₀.₁O₁.₄₂N₀.₃₅", "formula": "La4N14O57Si36", "method": "Quenched from the melt with the learned potential PET-MAD, which also gave the vibrations, and relaxed with its cell in r²SCAN (our DFT code). The gap with vibrations is from one snapshot, so its difference from the gap at rest is noisy. A gap is at Γ. It passes over one filled level for every 20 anions, and up to as many empty ones that are spread over fewer than ten atoms. The optical permittivity is from r²SCAN in VASP.", "check_against_measurements": {"summary": "This method failed its check, against internal photoemission from one group on 12 channels and photoemission from seven groups on silicon. Between channels, a change in the insulator's conduction edge over the channel's valence edge was 0.68 eV off (root mean square), where 0.5 was allowed and predicting no change gives 0.70. A change of insulator was 0.69 eV off for electrons, against 0.64, and 0.87 for holes, against 0.92. Without silica, both were about twice as far off as predicting no change. Against internal photoemission, the conduction edges of insulators other than silica lay 0.5 eV too low on silicon, on average, and 0.5 eV too high on germanium. Barriers for holes were 0.7 eV too high on average, and Al₂O₃'s and HfO₂'s on silicon 0.9 to 2.3 eV too high. Nine of the alloy channels weren't compared, SiGe among them. The channel's gap, which the barrier for electrons subtracts, is unchecked, as are the density, the permittivity and the bonds.", "properties": {}}, "caveats": ["By our own rule, a cell is partly crystallised if its cations' strongest Bragg peak is over half a perfect crystal's. Glassy ones have 0.15 to 0.4 of it, and some lie between.", "The hybrid's gaps of these glasses can miss those of real films by about 2 eV either way. Silica's is 9.9 eV against a measured 8.9 (Afanas'ev and Stesmans, 2000)."], "quench_ps": 13.8, "partly_crystallised": false, "density_g_cm3": 2.663, "optical_permittivity_zz": 2.538, "gap_ev": {"r2scan": 4.145, "hse06": 5.663, "dielectric_dependent_pbe0": 7.689, "dielectric_dependent_pbe0_with_vibrations": 7.749}, "cations": {"La": {"anions_around": 6.0, "median_bond_angstrom": 2.485}, "Si": {"anions_around": 3.972, "median_bond_angstrom": 1.634}}, "largest_force_left_ev_angstrom": 0.032, "structure_from_learned_potential": {"lattice_angstrom": [[11.808, 0.0, 0.0], [0.0, 11.808, 0.0], [0.0, 0.0, 11.808]], "sites_fractional": [["Si", 0.249, 0.195, 0.5075], ["O", 0.8828, 0.1012, 0.7109], ["Si", 0.0135, 0.2513, 0.5502], ["O", 0.0431, 0.2049, 0.2679], ["Si", 0.911, 0.5034, 0.2986], ["Si", 0.291, 0.9945, 0.6554], ["La", 0.3559, 0.4771, 0.2114], ["O", 0.0143, 0.1637, 0.8823], ["O", 0.6424, 0.2391, 0.3794], ["N", 0.105, 0.7648, 0.2403], ["O", 0.4244, 0.5967, 0.3971], ["Si", 0.5665, 0.3485, 0.3488], ["Si", 0.4064, 0.1291, 0.079], ["O", 0.8839, 0.5288, 0.6458], ["O", 0.2082, 0.5866, 0.3519], ["N", 0.0054, 0.9235, 0.8739], ["O", 0.2206, 0.077, 0.5747], ["Si", 0.9569, 0.2087, 0.7654], ["O", 0.209, 0.8707, 0.4251], ["Si", 0.3003, 0.5879, 0.454], ["O", 0.0608, 0.2282, 0.6784], ["N", 0.4842, 0.4484, 0.6233], ["Si", 0.1607, 0.756, 0.1046], ["Si", 0.4718, 0.7012, 0.3142], ["O", 0.5724, 0.3638, 0.2078], ["O", 0.7419, 0.9097, 0.9321], ["O", 0.416, 0.6733, 0.1971], ["O", 0.0241, 0.9415, 0.6406], ["O", 0.2289, 0.8718, 0.0717], ["O", 0.8789, 0.373, 0.2684], ["Si", 0.8869, 0.8449, 0.4504], ["Si", 0.4567, 0.5338, 0.9167], ["O", 0.5176, 0.8642, 0.0588], ["O", 0.4347, 0.6753, 0.923], ["O", 0.7046, 0.3972, 0.6875], ["Si", 0.8741, 0.6017, 0.5285], ["Si", 0.1563, 0.2491, 0.3315], ["O", 0.8021, 0.8195, 0.3463], ["Si", 0.9959, 0.7758, 0.8998], ["N", 0.888, 0.3201, 0.5461], ["N", 0.4717, 0.4722, 0.0409], ["N", 0.4729, 0.1062, 0.9476], ["Si", 0.9257, 0.0273, 0.6009], ["La", 0.827, 0.2217, 0.3705], ["O", 0.7976, 0.5801, 0.2774], ["O", 0.64, 0.7267, 0.9363], ["La", 0.2103, 0.6017, 0.7224], ["Si", 0.8392, 0.3943, 0.6604], ["Si", 0.7021, 0.7943, 0.2565], ["Si", 0.3248, 0.826, 0.4775], ["O", 0.1565, 0.9841, 0.2481], ["Si", 0.4417, 0.0129, 0.848], ["N", 0.5254, 0.2677, 0.7734], ["O", 0.7521, 0.7818, 0.1254], ["Si", 0.6933, 0.5821, 0.3687], ["Si", 0.4031, 0.3867, 0.5297], ["Si", 0.2362, 0.3906, 0.8697], ["O", 0.1909, 0.372, 0.9951], ["Si", 0.567, 0.9633, 0.143], ["O", 0.4193, 0.2618, 0.1], ["O", 0.614, 0.2872, 0.9929], ["O", 0.9974, 0.9013, 0.3915], ["O", 0.619, 0.9047, 0.2533], ["O", 0.1991, 0.3497, 0.2469], ["N", 0.3521, 0.2579, 0.5877], ["O", 0.6423, 0.4594, 0.3853], ["O", 0.944, 0.5335, 0.4311], ["N", 0.432, 0.3666, 0.3904], ["O", 0.3306, 0.5001, 0.8605], ["N", 0.1311, 0.279, 0.4748], ["O", 0.7424, 0.6156, 0.4931], ["O", 0.1441, 0.4442, 0.7827], ["O", 0.2128, 0.9242, 0.7442], ["Si", 0.5151, 0.783, 0.9477], ["N", 0.0673, 0.7419, 0.7778], ["O", 0.8677, 0.7323, 0.9305], ["Si", 0.1227, 0.6193, 0.2469], ["Si", 0.3899, 0.2293, 0.7253], ["O", 0.6844, 0.1172, 0.875], ["O", 0.4238, 0.8122, 0.3854], ["O", 0.2071, 0.626, 0.1293], ["O", 0.2868, 0.7013, 0.5339], ["O", 0.0659, 0.7374, 0.0101], ["O", 0.8361, 0.9462, 0.5326], ["O", 0.2992, 0.2784, 0.8174], ["O", 0.8669, 0.0731, 0.0044], ["O", 0.9684, 0.1199, 0.5073], ["O", 0.6663, 0.0424, 0.0892], ["O", 0.0713, 0.0408, 0.0573], ["Si", 0.1853, 0.997, 0.1162], ["Si", 0.1149, 0.8792, 0.3265], ["O", 0.2657, 0.1677, 0.3712], ["N", 0.6163, 0.6918, 0.3135], ["O", 0.4705, 0.8818, 0.8515], ["N", 0.3835, 0.0741, 0.7369], ["Si", 0.5769, 0.2032, 0.8912], ["O", 0.8887, 0.327, 0.7767], ["Si", 0.0791, 0.884, 0.7518], ["Si", 0.5282, 0.3509, 0.0798], ["Si", 0.7397, 0.0385, 0.9742], ["La", 0.046, 0.3434, 0.1214], ["N", 0.0214, 0.5304, 0.2152], ["O", 0.2848, 0.4803, 0.5344], ["O", 0.276, 0.0913, 0.0781], ["O", 0.4658, 0.0492, 0.1731], ["Si", 0.9898, 0.0446, 0.949], ["O", 0.9204, 0.7336, 0.5256], ["O", 0.3635, 0.9044, 0.5819], ["Si", 0.7546, 0.7838, 0.9868], ["Si", 0.5706, 0.4079, 0.7219], ["O", 0.5577, 0.4962, 0.831]]}, "structure_after_r2scan": {"lattice_angstrom": [[12.026, 0.154, 0.312], [0.154, 11.753, 0.061], [0.312, 0.061, 11.812]], "sites_fractional": [["Si", 0.2561, 0.1951, 0.5081], ["O", 0.8844, 0.1058, 0.7159], ["Si", 0.022, 0.2535, 0.5555], ["O", 0.0549, 0.2137, 0.2783], ["Si", 0.9194, 0.5156, 0.3044], ["Si", 0.2897, 0.9932, 0.6569], ["La", 0.3697, 0.4745, 0.2143], ["O", 0.002, 0.1664, 0.8882], ["O", 0.6581, 0.2437, 0.3707], ["N", 0.111, 0.7683, 0.2458], ["O", 0.4279, 0.597, 0.3981], ["Si", 0.5754, 0.3463, 0.3347], ["Si", 0.3955, 0.1254, 0.0726], ["O", 0.8673, 0.5326, 0.65], ["O", 0.2169, 0.5862, 0.3529], ["N", 0.0025, 0.925, 0.8822], ["O", 0.2229, 0.08, 0.5795], ["Si", 0.9528, 0.212, 0.7705], ["O", 0.1988, 0.8762, 0.4289], ["Si", 0.3039, 0.5861, 0.4538], ["O", 0.0598, 0.2311, 0.6848], ["N", 0.4938, 0.4377, 0.6102], ["Si", 0.1617, 0.7614, 0.1063], ["Si", 0.4749, 0.7007, 0.3126], ["O", 0.5739, 0.3501, 0.1934], ["O", 0.745, 0.9022, 0.9294], ["O", 0.4332, 0.6667, 0.1944], ["O", 0.0213, 0.9385, 0.6453], ["O", 0.2221, 0.8797, 0.0682], ["O", 0.8886, 0.3852, 0.2764], ["Si", 0.8726, 0.8552, 0.4541], ["Si", 0.458, 0.5271, 0.9107], ["O", 0.5143, 0.8562, 0.0598], ["O", 0.4453, 0.6693, 0.9215], ["O", 0.7044, 0.3839, 0.6807], ["Si", 0.8581, 0.6045, 0.5319], ["Si", 0.1664, 0.2535, 0.3368], ["O", 0.7876, 0.8431, 0.3527], ["Si", 0.9976, 0.7766, 0.9104], ["N", 0.8983, 0.3238, 0.5496], ["N", 0.4713, 0.4633, 0.0339], ["N", 0.4662, 0.0997, 0.9406], ["Si", 0.9295, 0.0313, 0.6056], ["La", 0.8404, 0.2295, 0.379], ["O", 0.8081, 0.5946, 0.281], ["O", 0.6481, 0.7185, 0.9467], ["La", 0.2109, 0.6064, 0.7257], ["Si", 0.8373, 0.3945, 0.6621], ["Si", 0.6962, 0.807, 0.2632], ["Si", 0.3137, 0.8268, 0.4731], ["O", 0.1464, 0.9894, 0.2494], ["Si", 0.4422, 0.0036, 0.8437], ["N", 0.5253, 0.2563, 0.7626], ["O", 0.7505, 0.7904, 0.132], ["Si", 0.6944, 0.5849, 0.3633], ["Si", 0.4118, 0.3812, 0.5228], ["Si", 0.2435, 0.3904, 0.8682], ["O", 0.1973, 0.3703, 0.9946], ["Si", 0.5533, 0.9592, 0.1396], ["O", 0.4176, 0.2558, 0.0966], ["O", 0.6098, 0.2755, 0.9783], ["O", 0.9887, 0.8977, 0.394], ["O", 0.6048, 0.9112, 0.2535], ["O", 0.2098, 0.3541, 0.2513], ["N", 0.3591, 0.2525, 0.5821], ["O", 0.6415, 0.4645, 0.3541], ["O", 0.9432, 0.5455, 0.4368], ["N", 0.4426, 0.3628, 0.3826], ["O", 0.3343, 0.4996, 0.8583], ["N", 0.1405, 0.2825, 0.4805], ["O", 0.7314, 0.5995, 0.493], ["O", 0.1524, 0.4468, 0.7862], ["O", 0.2069, 0.9271, 0.7469], ["Si", 0.5226, 0.7741, 0.9498], ["N", 0.0689, 0.7441, 0.7851], ["O", 0.8742, 0.7271, 0.9446], ["Si", 0.1343, 0.6232, 0.2514], ["Si", 0.3936, 0.2221, 0.7189], ["O", 0.6809, 0.1042, 0.8645], ["O", 0.4101, 0.8115, 0.3752], ["O", 0.2175, 0.6332, 0.1298], ["O", 0.2789, 0.7003, 0.5311], ["O", 0.0686, 0.7398, 0.0177], ["O", 0.8361, 0.9618, 0.5395], ["O", 0.3036, 0.2763, 0.8127], ["O", 0.8528, 0.0686, 0.0081], ["O", 0.9819, 0.1219, 0.5129], ["O", 0.6483, 0.0379, 0.0788], ["O", 0.0592, 0.0466, 0.0626], ["Si", 0.1745, 0.0045, 0.1156], ["Si", 0.1099, 0.883, 0.3306], ["O", 0.2727, 0.1671, 0.3711], ["N", 0.6172, 0.6999, 0.3201], ["O", 0.4817, 0.8736, 0.851], ["N", 0.3843, 0.0651, 0.7334], ["Si", 0.5731, 0.1916, 0.8804], ["O", 0.8832, 0.3316, 0.7797], ["Si", 0.0765, 0.8866, 0.7572], ["Si", 0.5263, 0.3395, 0.0698], ["Si", 0.7328, 0.0317, 0.9687], ["La", 0.0591, 0.3533, 0.1309], ["N", 0.0341, 0.5378, 0.2233], ["O", 0.2938, 0.4765, 0.5334], ["O", 0.264, 0.0987, 0.0749], ["O", 0.4458, 0.04, 0.1666], ["Si", 0.98, 0.0469, 0.9564], ["O", 0.8875, 0.7407, 0.5311], ["O", 0.3549, 0.8986, 0.5775], ["Si", 0.7565, 0.78, 0.9937], ["Si", 0.571, 0.397, 0.7114], ["O", 0.5552, 0.4868, 0.8188]]}, "run_times": ["r²SCAN and HSE06 on the channel's crystal in our DFT code (8 atoms): 46 s on 16 vCPUs (Intel Xeon).", "melt, quench and vibrations of the glass with PET-MAD, 6 runs (111 atoms): 949 to 2,438 s each on 4 vCPUs (AMD EPYC, Intel Xeon).", "r²SCAN relaxation of the glass in our DFT code, 6 runs (111 atoms): 104 to 341 s each on 16 vCPUs (AMD EPYC, Intel Xeon).", "levels of the glass in our DFT code, once with HSE06 and twice with dielectric-dependent PBE0, 6 runs (111 atoms): 205 to 1,278 s each on 16 vCPUs (AMD EPYC, Intel Xeon).", "melt and quench of the insulator on the channel with PET-MAD, 10 runs (246 atoms): 539 to 1,378 s each on 16 vCPUs (AMD EPYC, Intel Xeon).", "r²SCAN relaxation of the stack in our DFT code, 10 runs (246 atoms): 223 to 538 s each on 16 vCPUs (AMD EPYC, Intel Xeon)."]}